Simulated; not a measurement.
{"formula": "Sr2ZrTiO6", "space_group": "I4/m", "property": "electric field gradients and quadrupole couplings", "method": {"name": "r²SCAN", "program": "dft", "known_error": "In our tests on 74 crystals, 83 quadrupole couplings of various elements lay typically 10% from the measured ones, and within 25% four times in five, though small ones can be far off."}, "notes": ["The gradients are for atoms at rest. Vzz is the tensor's principal value of largest size. A coupling is the size of eQVzz/h, for the isotope's tabulated quadrupole moment Q (Stone, IAEA, INDC(NDS)-0833, 2021). A site's number counts its element's sites in the structure's order.", "The remaining notes are on the crystal's structure and ground state.", "In a wide-gap oxide of Ti, V, Nb, Ta, Mo or W, the gap in r²SCAN is typically 0 to 15% below the measured edge of absorption, by our tests."], "values": {"sites": {"Sr": {"Vzz_1e21_V_per_m2": -4.63, "asymmetry": 0.0, "isotope": "87Sr", "quadrupole_coupling_size_MHz": 34.2, "highest_NQR_line_MHz": 5.69}, "Zr": {"Vzz_1e21_V_per_m2": 0.3, "asymmetry": 0.0, "isotope": "91Zr", "quadrupole_coupling_size_MHz": 1.29, "highest_NQR_line_MHz": 0.388}, "Ti": {"Vzz_1e21_V_per_m2": 0.35, "asymmetry": 0.0, "Vzz_axis": "along c (towards a neighbouring O)", "isotope": "49Ti", "quadrupole_coupling_size_MHz": 2.09, "highest_NQR_line_MHz": 0.449}, "O1": {"Vzz_1e21_V_per_m2": -0.025, "asymmetry": 0.0, "isotope": "17O", "quadrupole_coupling_size_MHz": 0.015, "highest_NQR_line_MHz": 0.005}, "O2": {"Vzz_1e21_V_per_m2": -0.64, "asymmetry": 0.65, "isotope": "17O", "quadrupole_coupling_size_MHz": 0.398, "highest_NQR_line_MHz": 0.112}}}, "structure": {"cell": {"a": 5.642, "c": 8.105}, "sites": [["Sr", "4d", 0, 0.5, 0.25], ["Zr", "2a", 0, 0, 0], ["Ti", "2b", 0, 0, 0.5], ["O", "4e", 0, 0, 0.2571], ["O", "8h", 0.2148, 0.3005, 0]], "relaxed_in": "r²SCAN", "starting_structure": "a calculated one from the Materials Project"}, "ground_state": {"method": "r²SCAN", "program": "dft", "energy_above_hull_meV_per_atom": 14, "magnetic_order": "none"}, "run_times": {"this_property": ["r²SCAN single point with electric field gradients (10 atoms, 300 k-points): 8 s on 4 vCPUs (AMD EPYC)."]}}